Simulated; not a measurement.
{"formula": "CsBe2(BO3)F2", "space_group": "R32", "property": "band gap under pressure", "method": {"name": "r²SCAN, from cells of slightly less and more volume with the shape and atoms relaxed, at 0 K", "program": "dft", "known_error": "In our tests of r²SCAN on nine mostly stiff crystals without moments, the gap's dE/d ln V was on average 1.0 eV from the measured one and its dE/dP 7 meV per GPa, though a soft crystal's error per GPa can be many times that."}, "notes": ["The remaining notes are on the crystal's structure and ground state.", "The gap in r²SCAN is typically 20 to 30% too narrow, by our tests."], "values": {"gap_slope_with_pressure_meV_per_GPa": 155, "gap_slope_with_log_volume_eV": -6.54, "least_direct_gap_slope_with_log_volume_eV": -6.75, "hydrostatic_bulk_modulus_GPa": 42.3}, "structure": {"cell": {"a": 4.459, "c": 21.36}, "sites": [["Cs", "3a", 0, 0, 0], ["Be", "6c", 0, 0, 0.1925], ["B", "3b", 0, 0, 0.5], ["O", "9e", 0.3079, 0, 0.5], ["F", "6c", 0, 0, 0.2642]], "relaxed_in": "r²SCAN", "starting_structure": "a measured one from the Crystallography Open Database"}, "ground_state": {"method": "r²SCAN", "program": "dft", "energy_above_hull_meV_per_atom": 0, "band_gap_eV": 6.67, "magnetic_order": "none"}, "notes_on_the_results": {"notes": ["With 2% less and more volume (steps of 0.02 in ln V), and the shape and atoms relaxed, the pressure changes by +0.86 and −0.83 GPa, which is a bulk modulus of 42.3 GPa. Each 1% of volume changes a by 0.08% and c by 0.84%.", "The r²SCAN gap changes by +129 meV when squeezed and by −132 meV when stretched, so dE/d ln V is −6.54 eV and dE/dP is 154.5 meV per GPa.", "The least direct gap changes by +134 meV when squeezed and by −136 meV when stretched, so its dE/d ln V is −6.75 eV and its dE/dP is 159.4 meV per GPa."]}, "run_times": {"this_property": ["r²SCAN relaxation in a fixed cell, 5 runs (9 atoms, 338 k-points): from 7 s (1 step) to 11 s (4 steps) on 16 vCPUs (AMD EPYC), summing to 40 s.", "r²SCAN single point with band energies, 3 runs (9 atoms, 108 k-points, bands at 40 k-points): 9 s each on 4 vCPUs (AMD EPYC), summing to 27 s.", "Together these used 12 vCPU-minutes."]}}